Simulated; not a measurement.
{"formula": "Rb2Na3I5", "space_group": "C2/m", "property": "spin–orbit splittings at the band edges", "method": {"name": "r²SCAN with spin–orbit coupling", "program": "dft", "known_error": "In our tests on 11 semiconductors with no atom heavier than tellurium, r²SCAN's split-off energies were typically 5% under the measured ones (in Carrier and Wei, arXiv:cond-mat/0403409), while its gaps are usually too narrow, and its spin splittings have had only one test against measurement (Sakano et al., arXiv:1205.3005)."}, "notes": ["The bands, and so the gap, were made self-consistent with spin–orbit coupling, with no atom moved.", "The crystal has an inversion, which with time reversal keeps every level twofold, so no band's spins are split.", "The remaining notes are on the crystal's structure and ground state.", "The gap of a halide in r²SCAN+rVV10 is typically 25 to 35% too narrow, by our tests.", "With spin–orbit coupling a gap in r²SCAN+rVV10 is usually too narrow, so it needn't be nearer the real one than the gap without."], "caution": "Some of these results are doubtful; see the notes after them.", "structure": {"cell": {"a": 16.89, "b": 4.74, "c": 12.089, "beta": 125.18}, "sites": [["Rb", "4i", 0.1711, 0, 0.767], ["Na", "2a", 0, 0, 0], ["Na", "4i", 0.3862, 0, 0.6256], ["I", "2d", 0, 0.5, 0.5], ["I", "4i", 0.1942, 0, 0.3079], ["I", "4i", 0.4116, 0, 0.0832]], "relaxed_in": "r²SCAN+rVV10", "starting_structure": "a calculated one from the Alexandria database"}, "values": {"r²SCAN_gap_without_the_coupling_eV": 4.22, "r²SCAN_gap_with_the_coupling_eV": 3.98, "valence_top_at": "Γ", "conduction_bottom_at": "Γ", "valence_spin_splitting_meV": 0, "valence_spin_splitting_coefficient_α_eV_Å": 0, "conduction_spin_splitting_meV": 0, "conduction_spin_splitting_coefficient_α_eV_Å": 0}, "ground_state": {"method": "r²SCAN+rVV10", "program": "dft", "energy_above_hull_meV_per_atom": 22, "magnetic_order": "none"}, "notes_on_the_results": {"notes": ["Without the coupling, the valence edge at Γ has three levels within 200 meV. With it, the second pair of levels there lies 122 meV lower than the first, and the third 366 meV lower. The closest fit to one threefold level has a split-off energy of 272 meV. That doesn't count as a value, since without the coupling another level lies only 96 meV beyond them, and may be among those pairs.", "Without the coupling, the conduction edge isn't a threefold level that lies clear of the other bands, so it gets no split-off energy."]}, "run_times": {"this_property": ["r²SCAN single point, 2 runs (10 atoms): 14 s (24 k-points) and 28 s (108 k-points) on 4 vCPUs (Intel Xeon).", "r²SCAN single point with band energies (10 atoms, 24 k-points, bands at 63 k-points): 8 s on 16 vCPUs (Intel Xeon).", "r²SCAN single point with band energies (10 atoms, 24 k-points, bands at 5 k-points): 12 s on 4 vCPUs (Intel Xeon).", "r²SCAN+SOC single point with band energies (10 atoms, 24 k-points, with a search for the band edges over many further k-points): 14 s on 16 vCPUs (Intel Xeon).", "Together these used 9.5 vCPU-minutes."]}}